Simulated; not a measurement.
{"material": "amorphous B₀.₈Sc₀.₂O₁.₅ on 4H-SiC", "family": "amorphous insulators on GaN and silicon carbide", "design": {"channel": "4H-SiC", "host": "B", "guest": "Sc", "share": 0.2, "nitrogen": 0}, "what": "one periodic stack of amorphous B₀.₈Sc₀.₂O₁.₅ and 4H-SiC(0001), with two interfaces", "formula": "Sc9B37C120H24O81Si120", "method": "Quenched from the melt with the learned potential PET-MAD, and partly relaxed in r²SCAN with the channel's inner planes held. The barriers use this stack's line-up, HSE06 edges for the channel, and dielectric-dependent PBE0 edges for the vibrating glass. The channel is two mirrored halves, whose backs are capped with hydrogen and face each other across a gap.", "check_against_measurements": {"summary": "Barriers for holes were compared with 18 photoemission values from three groups, mostly of simple oxides on GaN. A change of insulator within one group's values was 0.63 eV off, against 1.03 eV for predicting no change, but among the metal oxides alone it was hardly better than predicting no change. Barriers for electrons failed the same check (1.6 eV off, no better than no change), and oxynitrides, the interface's own dipole and the other properties are unchecked.", "properties": {"barrier for holes": {"bar": "missed, with an error in a change of 0.63 eV, where 0.5 was allowed and predicting no change gives 1.03", "least_change_taken_as_resolved": "0.65 eV"}}, "failed": {"barrier for electrons": "an error in a change of 1.63 eV, against a bar of 0.50 and 1.60 for predicting no change"}}, "known_limit": "Against 12 measured cases on GaN and SiC, ten of this method's conduction edges were within about 0.8 eV, as often high as low. MgO's was about 3 eV too low, and that of an oxide of Al and Ti 1.5 eV too high. So a change in the barrier for electrons between insulators was no better than predicting none.", "caveats": ["By our own rule, a cell is partly crystallised if its cations' strongest Bragg peak is over half a perfect crystal's. Glassy ones have 0.15 to 0.4 of it, and some lie between.", "The hybrid's gaps of these glasses can miss those of real films by about 2 eV either way. Silica's is 9.9 eV against a measured 8.9 (Afanas'ev and Stesmans, 2000), and MgO's barriers on GaN are 2.3 eV for holes and 0.1 for electrons, against a measured 1.2 and 2.8 (Supardan and colleagues, 2019)."], "quench_ps": 13.8, "partly_crystallised": false, "strongest_bragg_peak_of_the_cations": 0.167, "barriers_ev": {"electrons": 1.777, "holes": 3.87}, "r2scan_gap_at_one_k_point_ev": 1.912, "largest_force_left_ev_angstrom": 0.096, "structure_from_learned_potential": {"lattice_angstrom": [[9.228, 5.328, 0.0], [-9.228, 5.328, 0.0], [0.0, 0.0, 45.763]], "sites_fractional": [["Si", 0.0004, 0.4998, 0.598], ["Si", 0.1691, 0.8309, 0.5985], ["Si", 0.9959, 0.9963, 0.5975], ["Si", 0.1678, 0.3345, 0.5973], ["Si", 0.3286, 0.671, 0.598], ["Si", 0.3274, 0.1702, 0.6001], ["Si", 0.503, 0.5107, 0.5992], ["Si", 0.664, 0.833, 0.5977], ["Si", 0.5049, 0.0071, 0.6002], ["Si", 0.6713, 0.3371, 0.6011], ["Si", 0.8379, 0.6734, 0.599], ["Si", 0.8366, 0.1685, 0.5983], ["C", 0.1648, 0.6666, 0.5834], ["C", 0.3349, 0.0046, 0.587], ["C", 0.1624, 0.1647, 0.5844], ["C", 0.3343, 0.505, 0.5852], ["C", 0.499, 0.8369, 0.5855], ["C", 0.4998, 0.3375, 0.5879], ["C", 0.6702, 0.6702, 0.5846], ["C", 0.831, 0.9987, 0.5848], ["C", 0.6692, 0.1705, 0.5854], ["C", 0.8337, 0.5045, 0.5857], ["C", 0.0041, 0.8351, 0.5848], ["C", 0.0016, 0.3342, 0.5842], ["Si", 0.1661, 0.6664, 0.5431], ["Si", 0.3338, 0.0012, 0.5446], ["Si", 0.1657, 0.1658, 0.5435], ["Si", 0.3335, 0.5011, 0.5438], ["Si", 0.4998, 0.8343, 0.5439], ["Si", 0.5001, 0.3341, 0.545], ["Si", 0.6674, 0.6669, 0.5436], ["Si", 0.8327, 0.9997, 0.5436], ["Si", 0.6669, 0.1674, 0.5442], ["Si", 0.833, 0.5008, 0.5443], ["Si", 0.0009, 0.8332, 0.5436], ["Si", 0.0002, 0.3334, 0.5435], ["C", 0.1667, 0.5, 0.5302], ["C", 0.3333, 0.8333, 0.5302], ["C", 0.1667, 1.0, 0.5302], ["C", 0.3333, 0.3333, 0.5302], ["C", 0.5, 0.6667, 0.5302], ["C", 0.5, 0.1667, 0.5302], ["C", 0.6667, 0.5, 0.5302], ["C", 0.8333, 0.8333, 0.5302], ["C", 0.6667, 1.0, 0.5302], ["C", 0.8333, 0.3333, 0.5302], ["C", 0.0, 0.6667, 0.5302], ["C", 0.0, 0.1667, 0.5302], ["Si", 0.1667, 0.5, 0.4888], ["Si", 0.3333, 0.8333, 0.4888], ["Si", 0.1667, 1.0, 0.4888], ["Si", 0.3333, 0.3333, 0.4888], ["Si", 0.5, 0.6667, 0.4888], ["Si", 0.5, 0.1667, 0.4888], ["Si", 0.6667, 0.5, 0.4888], ["Si", 0.8333, 0.8333, 0.4888], ["Si", 0.6667, 1.0, 0.4888], ["Si", 0.8333, 0.3333, 0.4888], ["Si", 0.0, 0.6667, 0.4888], ["Si", 0.0, 0.1667, 0.4888], ["C", 0.1667, 0.6667, 0.475], ["C", 0.3333, 0.0, 0.475], ["C", 0.1667, 0.1667, 0.475], ["C", 0.3333, 0.5, 0.475], ["C", 0.5, 0.8333, 0.475], ["C", 0.5, 0.3333, 0.475], ["C", 0.6667, 0.6667, 0.475], ["C", 0.8333, 0.0, 0.475], ["C", 0.6667, 0.1667, 0.475], ["C", 0.8333, 0.5, 0.475], ["C", 0.0, 0.8333, 0.475], ["C", 0.0, 0.3333, 0.475], ["Si", 0.1667, 0.6667, 0.4338], ["Si", 0.3333, 0.0, 0.4338], ["Si", 0.1667, 0.1667, 0.4338], ["Si", 0.3333, 0.5, 0.4338], ["Si", 0.5, 0.8333, 0.4338], ["Si", 0.5, 0.3333, 0.4338], ["Si", 0.6667, 0.6667, 0.4338], ["Si", 0.8333, 0.0, 0.4338], ["Si", 0.6667, 0.1667, 0.4338], ["Si", 0.8333, 0.5, 0.4338], ["Si", 0.0, 0.8333, 0.4338], ["Si", 0.0, 0.3333, 0.4338], ["C", 1.0, 0.5, 0.4201], ["C", 0.1667, 0.8333, 0.4201], ["C", 0.0, 0.0, 0.4201], ["C", 0.1667, 0.3333, 0.4201], ["C", 0.3333, 0.6667, 0.4201], ["C", 0.3333, 0.1667, 0.4201], ["C", 0.5, 0.5, 0.4201], ["C", 0.6667, 0.8333, 0.4201], ["C", 0.5, 1.0, 0.4201], ["C", 0.6667, 0.3333, 0.4201], ["C", 0.8333, 0.6667, 0.4201], ["C", 0.8333, 0.1667, 0.4201], ["Si", 1.0, 0.5, 0.3787], ["Si", 0.1667, 0.8333, 0.3787], ["Si", 0.0, 0.0, 0.3787], ["Si", 0.1667, 0.3333, 0.3787], ["Si", 0.3333, 0.6667, 0.3787], ["Si", 0.3333, 0.1667, 0.3787], ["Si", 0.5, 0.5, 0.3787], ["Si", 0.6667, 0.8333, 0.3787], ["Si", 0.5, 1.0, 0.3787], ["Si", 0.6667, 0.3333, 0.3787], ["Si", 0.8333, 0.6667, 0.3787], ["Si", 0.8333, 0.1667, 0.3787], ["C", 0.1667, 0.6667, 0.365], ["C", 0.3333, 0.0, 0.365], ["C", 0.1667, 0.1667, 0.365], ["C", 0.3333, 0.5, 0.365], ["C", 0.5, 0.8333, 0.365], ["C", 0.5, 0.3333, 0.365], ["C", 0.6667, 0.6667, 0.365], ["C", 0.8333, 0.0, 0.365], ["C", 0.6667, 0.1667, 0.365], ["C", 0.8333, 0.5, 0.365], ["C", 0.0, 0.8333, 0.365], ["C", 0.0, 0.3333, 0.365], ["H", 0.1667, 0.6667, 0.3416], ["H", 0.3333, 0.0, 0.3416], ["H", 0.1667, 0.1667, 0.3416], ["H", 0.3333, 0.5, 0.3416], ["H", 0.5, 0.8333, 0.3416], ["H", 0.5, 0.3333, 0.3416], ["H", 0.6667, 0.6667, 0.3416], ["H", 0.8333, 0.0, 0.3416], ["H", 0.6667, 0.1667, 0.3416], ["H", 0.8333, 0.5, 0.3416], ["H", 0.0, 0.8333, 0.3416], ["H", 0.0, 0.3333, 0.3416], ["Si", 0.9948, 0.5016, 0.0003], ["Si", 0.1695, 0.8326, 0.9995], ["Si", 0.9918, 0.0031, 0.9983], ["Si", 0.1705, 0.3382, 0.999], ["Si", 0.3294, 0.6703, 0.9998], ["Si", 0.3285, 0.1651, 0.001], ["Si", 0.495, 0.5008, 0.9995], ["Si", 0.6717, 0.8426, 0.9986], ["Si", 0.5037, 0.0068, 0.9997], ["Si", 0.6627, 0.3283, 0.0008], ["Si", 0.8333, 0.6641, 0.9992], ["Si", 0.8329, 0.1643, 0.0007], ["C", 0.163, 0.6659, 0.0145], ["C", 0.3333, 0.0004, 0.0137], ["C", 0.1631, 0.1678, 0.0132], ["C", 0.3327, 0.505, 0.0139], ["C", 0.4995, 0.8362, 0.0122], ["C", 0.4972, 0.3339, 0.0135], ["C", 0.6661, 0.6683, 0.0114], ["C", 0.8323, 0.0008, 0.0159], ["C", 0.6678, 0.1675, 0.0149], ["C", 0.8281, 0.4972, 0.0143], ["C", 0.0008, 0.8356, 0.0115], ["C", 0.0015, 0.3365, 0.0122], ["Si", 0.1659, 0.6664, 0.0552], ["Si", 0.3332, 0.9998, 0.0549], ["Si", 0.1653, 0.1666, 0.0546], ["Si", 0.3331, 0.501, 0.0549], ["Si", 0.5004, 0.8342, 0.0543], ["Si", 0.4996, 0.3336, 0.0549], ["Si", 0.6667, 0.6672, 0.054], ["Si", 0.8332, 0.9999, 0.0555], ["Si", 0.6669, 0.1664, 0.0554], ["Si", 0.8322, 0.4993, 0.0552], ["Si", 0.0002, 0.8341, 0.0539], ["Si", 0.0007, 0.3339, 0.0544], ["C", 0.1667, 0.5, 0.0687], ["C", 0.3333, 0.8333, 0.0687], ["C", 0.1667, 1.0, 0.0687], ["C", 0.3333, 0.3333, 0.0687], ["C", 0.5, 0.6667, 0.0687], ["C", 0.5, 0.1667, 0.0687], ["C", 0.6667, 0.5, 0.0687], ["C", 0.8333, 0.8333, 0.0687], ["C", 0.6667, 1.0, 0.0687], ["C", 0.8333, 0.3333, 0.0687], ["C", 0.0, 0.6667, 0.0687], ["C", 0.0, 0.1667, 0.0687], ["Si", 0.1667, 0.5, 0.11], ["Si", 0.3333, 0.8333, 0.11], ["Si", 0.1667, 1.0, 0.11], ["Si", 0.3333, 0.3333, 0.11], ["Si", 0.5, 0.6667, 0.11], ["Si", 0.5, 0.1667, 0.11], ["Si", 0.6667, 0.5, 0.11], ["Si", 0.8333, 0.8333, 0.11], ["Si", 0.6667, 1.0, 0.11], ["Si", 0.8333, 0.3333, 0.11], ["Si", 0.0, 0.6667, 0.11], ["Si", 0.0, 0.1667, 0.11], ["C", 0.1667, 0.6667, 0.1238], ["C", 0.3333, 0.0, 0.1238], ["C", 0.1667, 0.1667, 0.1238], ["C", 0.3333, 0.5, 0.1238], ["C", 0.5, 0.8333, 0.1238], ["C", 0.5, 0.3333, 0.1238], ["C", 0.6667, 0.6667, 0.1238], ["C", 0.8333, 0.0, 0.1238], ["C", 0.6667, 0.1667, 0.1238], ["C", 0.8333, 0.5, 0.1238], ["C", 0.0, 0.8333, 0.1238], ["C", 0.0, 0.3333, 0.1238], ["Si", 0.1667, 0.6667, 0.1651], ["Si", 0.3333, 0.0, 0.1651], ["Si", 0.1667, 0.1667, 0.1651], ["Si", 0.3333, 0.5, 0.1651], ["Si", 0.5, 0.8333, 0.1651], ["Si", 0.5, 0.3333, 0.1651], ["Si", 0.6667, 0.6667, 0.1651], ["Si", 0.8333, 0.0, 0.1651], ["Si", 0.6667, 0.1667, 0.1651], ["Si", 0.8333, 0.5, 0.1651], ["Si", 0.0, 0.8333, 0.1651], ["Si", 0.0, 0.3333, 0.1651], ["C", 1.0, 0.5, 0.1787], ["C", 0.1667, 0.8333, 0.1787], ["C", 0.0, 0.0, 0.1787], ["C", 0.1667, 0.3333, 0.1787], ["C", 0.3333, 0.6667, 0.1787], ["C", 0.3333, 0.1667, 0.1787], ["C", 0.5, 0.5, 0.1787], ["C", 0.6667, 0.8333, 0.1787], ["C", 0.5, 1.0, 0.1787], ["C", 0.6667, 0.3333, 0.1787], ["C", 0.8333, 0.6667, 0.1787], ["C", 0.8333, 0.1667, 0.1787], ["Si", 1.0, 0.5, 0.2201], ["Si", 0.1667, 0.8333, 0.2201], ["Si", 0.0, 0.0, 0.2201], ["Si", 0.1667, 0.3333, 0.2201], ["Si", 0.3333, 0.6667, 0.2201], ["Si", 0.3333, 0.1667, 0.2201], ["Si", 0.5, 0.5, 0.2201], ["Si", 0.6667, 0.8333, 0.2201], ["Si", 0.5, 1.0, 0.2201], ["Si", 0.6667, 0.3333, 0.2201], ["Si", 0.8333, 0.6667, 0.2201], ["Si", 0.8333, 0.1667, 0.2201], ["C", 0.1667, 0.6667, 0.2339], ["C", 0.3333, 0.0, 0.2339], ["C", 0.1667, 0.1667, 0.2339], ["C", 0.3333, 0.5, 0.2339], ["C", 0.5, 0.8333, 0.2339], ["C", 0.5, 0.3333, 0.2339], ["C", 0.6667, 0.6667, 0.2339], ["C", 0.8333, 0.0, 0.2339], ["C", 0.6667, 0.1667, 0.2339], ["C", 0.8333, 0.5, 0.2339], ["C", 0.0, 0.8333, 0.2339], ["C", 0.0, 0.3333, 0.2339], ["H", 0.1667, 0.6667, 0.2572], ["H", 0.3333, 0.0, 0.2572], ["H", 0.1667, 0.1667, 0.2572], ["H", 0.3333, 0.5, 0.2572], ["H", 0.5, 0.8333, 0.2572], ["H", 0.5, 0.3333, 0.2572], ["H", 0.6667, 0.6667, 0.2572], ["H", 0.8333, 0.0, 0.2572], ["H", 0.6667, 0.1667, 0.2572], ["H", 0.8333, 0.5, 0.2572], ["H", 0.0, 0.8333, 0.2572], ["H", 0.0, 0.3333, 0.2572], ["O", 0.0043, 0.8169, 0.7699], ["B", 0.1779, 0.629, 0.8966], ["Sc", 0.8954, 0.0634, 0.7598], ["Sc", 0.1969, 0.8687, 0.7495], ["B", 0.9071, 0.5745, 0.9502], ["O", 0.0589, 0.0901, 0.7897], ["O", 0.2321, 0.0906, 0.756], ["O", 0.5872, 0.915, 0.8222], ["O", 0.0161, 0.2987, 0.8464], ["O", 0.4001, 0.3625, 0.7088], ["O", 0.6757, 0.4749, 0.8386], ["O", 0.5944, 0.6521, 0.8053], ["O", 0.1968, 0.6924, 0.6767], ["B", 0.6481, 0.1861, 0.8772], ["B", 0.5822, 0.3477, 0.8536], ["O", 0.0516, 0.6062, 0.8796], ["B", 0.5304, 0.3666, 0.71], ["O", 0.2217, 0.6924, 0.7577], ["B", 0.7634, 0.0638, 0.9026], ["B", 0.5117, 0.7075, 0.7053], ["O", 0.9346, 0.938, 0.8507], ["B", 0.9049, 0.2824, 0.8295], ["O", 0.5114, 0.5523, 0.6345], ["O", 0.9793, 0.5148, 0.9645], ["O", 0.1606, 0.1995, 0.6755], ["O", 0.4394, 0.0702, 0.6798], ["O", 0.2107, 0.7154, 0.9204], ["B", 0.6415, 0.7539, 0.7839], ["O", 0.6812, 0.1197, 0.6761], ["O", 0.6589, 0.4749, 0.7026], ["B", 0.2056, 0.6129, 0.7792], ["B", 0.9309, 0.6015, 0.8928], ["B", 0.8567, 0.7536, 0.7616], ["O", 0.8427, 0.6422, 0.9638], ["O", 0.3137, 0.6853, 0.6335], ["Sc", 0.8435, 0.5729, 0.7233], ["O", 0.5123, 0.0124, 0.6358], ["O", 0.4468, 0.2686, 0.842], ["O", 0.6341, 0.3065, 0.8766], ["B", 0.1973, 0.1369, 0.7808], ["B", 0.0762, 0.653, 0.6935], ["O", 0.9612, 0.0106, 0.9637], ["B", 0.899, 0.8383, 0.6487], ["O", 0.1877, 0.8174, 0.9639], ["O", 0.646, 0.3004, 0.965], ["O", 0.8872, 0.6702, 0.8239], ["B", 0.4484, 0.8119, 0.8292], ["Sc", 0.4517, 0.1534, 0.7667], ["B", 0.857, 0.9745, 0.8638], ["O", 0.9019, 0.0128, 0.7158], ["O", 0.8499, 0.1672, 0.6334], ["O", 0.8642, 0.8531, 0.6775], ["O", 0.6978, 0.878, 0.9641], ["Sc", 0.785, 0.47, 0.7959], ["O", 0.7638, 0.0036, 0.8741], ["O", 0.1802, 0.5279, 0.8001], ["O", 0.1713, 0.8057, 0.634], ["B", 0.4483, 0.0952, 0.7092], ["Sc", 0.1353, 0.5109, 0.8456], ["O", 0.3432, 0.3122, 0.927], ["O", 0.7932, 0.8343, 0.7779], ["B", 0.8077, 0.5967, 0.8472], ["O", 0.2022, 0.3523, 0.9633], ["O", 0.3239, 0.2331, 0.7968], ["O", 0.8381, 0.6234, 0.8759], ["O", 0.3879, 0.4439, 0.8252], ["B", 0.3333, 0.3865, 0.9511], ["O", 0.6964, 0.0205, 0.7539], ["B", 0.112, 0.2887, 0.6878], ["B", 0.5474, 0.071, 0.6635], ["B", 0.6051, 0.8837, 0.7458], ["B", 0.3776, 0.2149, 0.9384], ["O", 0.8495, 0.7075, 0.6353], ["O", 0.7996, 0.1427, 0.8192], ["O", 0.6917, 0.3376, 0.6359], ["O", 0.8221, 0.0229, 0.9227], ["O", 0.4238, 0.5909, 0.7216], ["O", 0.2045, 0.4065, 0.7039], ["B", 0.3452, 0.4523, 0.7111], ["B", 0.5492, 0.1694, 0.9519], ["O", 0.8455, 0.7726, 0.7273], ["Sc", 0.8567, 0.3528, 0.6603], ["O", 0.9738, 0.2592, 0.6836], ["O", 0.948, 0.5225, 0.6902], ["O", 0.8296, 0.144, 0.9659], ["O", 0.1827, 0.3235, 0.6326], ["B", 0.9476, 0.3666, 0.7543], ["O", 0.246, 0.5709, 0.8829], ["O", 0.9948, 0.2804, 0.7539], ["O", 0.6522, 0.8162, 0.6342], ["O", 0.3332, 0.8329, 0.832], ["O", 0.9712, 0.9699, 0.634], ["O", 0.4122, 0.669, 0.8327], ["O", 0.8993, 0.4531, 0.7544], ["O", 0.6066, 0.1051, 0.8519], ["B", 0.4677, 0.589, 0.821], ["O", 0.9009, 0.5665, 0.9207], ["O", 0.7065, 0.1547, 0.901], ["O", 0.296, 0.1764, 0.6356], ["O", 0.3558, 0.9595, 0.7875], ["O", 0.5495, 0.7722, 0.7666], ["O", 0.6199, 0.2954, 0.7855], ["O", 0.4749, 0.1785, 0.9276], ["B", 0.3856, 0.3156, 0.8216], ["O", 0.5374, 0.6896, 0.6769], ["B", 0.8765, 0.8801, 0.708], ["B", 0.6662, 0.0571, 0.8315], ["B", 0.2964, 0.918, 0.8148], ["Sc", 0.9986, 0.8861, 0.8127], ["O", 0.1895, 0.9398, 0.8238], ["B", 0.2159, 0.2319, 0.648], ["Sc", 0.8279, 0.0575, 0.6718], ["O", 0.312, 0.6788, 0.9639], ["O", 0.5806, 0.8457, 0.7164], ["O", 0.5117, 0.0373, 0.964], ["O", 0.0712, 0.7396, 0.7149], ["O", 0.5174, 0.2359, 0.7209], ["O", 0.4648, 0.4829, 0.964], ["B", 0.5643, 0.6832, 0.6486], ["B", 0.2382, 0.7362, 0.9496], ["O", 0.903, 0.4053, 0.8216], ["B", 0.8284, 0.0146, 0.9544], ["B", 0.2221, 0.723, 0.6479], ["O", 0.3934, 0.9929, 0.73], ["O", 0.0025, 0.4906, 0.6329], ["O", 0.3203, 0.1584, 0.9656], ["O", 0.7735, 0.6023, 0.764]]}, "structure_after_r2scan": {"lattice_angstrom": [[9.228, 5.328, 0.0], [-9.228, 5.328, 0.0], [0.0, 0.0, 45.763]], "sites_fractional": [["Si", 0.0012, 0.4978, 0.598], ["Si", 0.1703, 0.8288, 0.5987], ["Si", 0.9954, 0.9942, 0.5975], ["Si", 0.1686, 0.3325, 0.5976], ["Si", 0.3296, 0.6682, 0.5976], ["Si", 0.3281, 0.1672, 0.6001], ["Si", 0.5029, 0.5077, 0.5992], ["Si", 0.6638, 0.8304, 0.5975], ["Si", 0.5056, 0.0032, 0.5994], ["Si", 0.6713, 0.3335, 0.6012], ["Si", 0.8379, 0.6706, 0.599], ["Si", 0.8374, 0.1666, 0.5979], ["C", 0.1652, 0.6646, 0.5834], ["C", 0.3356, 0.0023, 0.587], ["C", 0.1625, 0.1625, 0.5846], ["C", 0.3344, 0.5022, 0.5852], ["C", 0.4995, 0.8339, 0.585], ["C", 0.5003, 0.3351, 0.5882], ["C", 0.6704, 0.6679, 0.5846], ["C", 0.831, 0.9967, 0.5848], ["C", 0.6697, 0.1681, 0.5852], ["C", 0.8339, 0.5021, 0.586], ["C", 0.0047, 0.8333, 0.5852], ["C", 0.0026, 0.3325, 0.5842], ["Si", 0.166, 0.666, 0.5431], ["Si", 0.3338, 0.0007, 0.5445], ["Si", 0.1654, 0.1653, 0.5435], ["Si", 0.3333, 0.5005, 0.5438], ["Si", 0.4999, 0.8337, 0.5437], ["Si", 0.5003, 0.3337, 0.545], ["Si", 0.6674, 0.6665, 0.5436], ["Si", 0.8326, 0.9994, 0.5435], ["Si", 0.6672, 0.1671, 0.5441], ["Si", 0.8331, 0.5005, 0.5443], ["Si", 0.0011, 0.833, 0.5437], ["Si", 0.0006, 0.3332, 0.5435], ["C", 0.1667, 0.5, 0.5302], ["C", 0.3333, 0.8333, 0.5302], ["C", 0.1667, 1.0, 0.5302], ["C", 0.3333, 0.3333, 0.5302], ["C", 0.5, 0.6667, 0.5302], ["C", 0.5, 0.1667, 0.5302], ["C", 0.6667, 0.5, 0.5302], ["C", 0.8333, 0.8333, 0.5302], ["C", 0.6667, 1.0, 0.5302], ["C", 0.8333, 0.3333, 0.5302], ["C", 0.0, 0.6667, 0.5302], ["C", 0.0, 0.1667, 0.5302], ["Si", 0.1667, 0.5, 0.4888], ["Si", 0.3333, 0.8333, 0.4888], ["Si", 0.1667, 1.0, 0.4888], ["Si", 0.3333, 0.3333, 0.4888], ["Si", 0.5, 0.6667, 0.4888], ["Si", 0.5, 0.1667, 0.4888], ["Si", 0.6667, 0.5, 0.4888], ["Si", 0.8333, 0.8333, 0.4888], ["Si", 0.6667, 1.0, 0.4888], ["Si", 0.8333, 0.3333, 0.4888], ["Si", 0.0, 0.6667, 0.4888], ["Si", 0.0, 0.1667, 0.4888], ["C", 0.1667, 0.6667, 0.475], ["C", 0.3333, 0.0, 0.475], ["C", 0.1667, 0.1667, 0.475], ["C", 0.3333, 0.5, 0.475], ["C", 0.5, 0.8333, 0.475], ["C", 0.5, 0.3333, 0.475], ["C", 0.6667, 0.6667, 0.475], ["C", 0.8333, 0.0, 0.475], ["C", 0.6667, 0.1667, 0.475], ["C", 0.8333, 0.5, 0.475], ["C", 0.0, 0.8333, 0.475], ["C", 0.0, 0.3333, 0.475], ["Si", 0.1667, 0.6667, 0.4338], ["Si", 0.3333, 0.0, 0.4338], ["Si", 0.1667, 0.1667, 0.4338], ["Si", 0.3333, 0.5, 0.4338], ["Si", 0.5, 0.8333, 0.4338], ["Si", 0.5, 0.3333, 0.4338], ["Si", 0.6667, 0.6667, 0.4338], ["Si", 0.8333, 0.0, 0.4338], ["Si", 0.6667, 0.1667, 0.4338], ["Si", 0.8333, 0.5, 0.4338], ["Si", 0.0, 0.8333, 0.4338], ["Si", 0.0, 0.3333, 0.4338], ["C", 1.0, 0.5, 0.4201], ["C", 0.1667, 0.8333, 0.4201], ["C", 0.0, 0.0, 0.4201], ["C", 0.1667, 0.3333, 0.4201], ["C", 0.3333, 0.6667, 0.4201], ["C", 0.3333, 0.1667, 0.4201], ["C", 0.5, 0.5, 0.4201], ["C", 0.6667, 0.8333, 0.4201], ["C", 0.5, 1.0, 0.4201], ["C", 0.6667, 0.3333, 0.4201], ["C", 0.8333, 0.6667, 0.4201], ["C", 0.8333, 0.1667, 0.4201], ["Si", 1.0, 0.5, 0.3787], ["Si", 0.1667, 0.8333, 0.3787], ["Si", 0.0, 0.0, 0.3787], ["Si", 0.1667, 0.3333, 0.3787], ["Si", 0.3333, 0.6667, 0.3787], ["Si", 0.3333, 0.1667, 0.3787], ["Si", 0.5, 0.5, 0.3787], ["Si", 0.6667, 0.8333, 0.3787], ["Si", 0.5, 1.0, 0.3787], ["Si", 0.6667, 0.3333, 0.3787], ["Si", 0.8333, 0.6667, 0.3787], ["Si", 0.8333, 0.1667, 0.3787], ["C", 0.1667, 0.6667, 0.365], ["C", 0.3333, 0.0, 0.365], ["C", 0.1667, 0.1667, 0.365], ["C", 0.3333, 0.5, 0.365], ["C", 0.5, 0.8333, 0.365], ["C", 0.5, 0.3333, 0.365], ["C", 0.6667, 0.6667, 0.365], ["C", 0.8333, 0.0, 0.365], ["C", 0.6667, 0.1667, 0.365], ["C", 0.8333, 0.5, 0.365], ["C", 0.0, 0.8333, 0.365], ["C", 0.0, 0.3333, 0.365], ["H", 0.1667, 0.6667, 0.3416], ["H", 0.3333, 0.0, 0.3416], ["H", 0.1667, 0.1667, 0.3416], ["H", 0.3333, 0.5, 0.3416], ["H", 0.5, 0.8333, 0.3416], ["H", 0.5, 0.3333, 0.3416], ["H", 0.6667, 0.6667, 0.3416], ["H", 0.8333, 0.0, 0.3416], ["H", 0.6667, 0.1667, 0.3416], ["H", 0.8333, 0.5, 0.3416], ["H", 0.0, 0.8333, 0.3416], ["H", 0.0, 0.3333, 0.3416], ["Si", 0.9948, 0.5001, 0.0005], ["Si", 0.1699, 0.8313, 0.9998], ["Si", 0.9933, 0.0006, 0.9992], ["Si", 0.1702, 0.3362, 0.9993], ["Si", 0.3296, 0.6683, 0.0003], ["Si", 0.3291, 0.164, 0.0012], ["Si", 0.495, 0.4989, 0.9999], ["Si", 0.6713, 0.8394, 0.9992], ["Si", 0.5038, 0.0052, 0.0], ["Si", 0.6632, 0.3271, 0.0011], ["Si", 0.8336, 0.6632, 0.9997], ["Si", 0.8328, 0.1617, 0.0004], ["C", 0.163, 0.6643, 0.0146], ["C", 0.3334, 0.9992, 0.0137], ["C", 0.1637, 0.1664, 0.0134], ["C", 0.3325, 0.5034, 0.014], ["C", 0.4997, 0.8346, 0.0123], ["C", 0.4979, 0.3327, 0.0136], ["C", 0.666, 0.6663, 0.0116], ["C", 0.8325, 0.9992, 0.0161], ["C", 0.6687, 0.1661, 0.0149], ["C", 0.8283, 0.496, 0.0144], ["C", 0.0014, 0.8339, 0.0118], ["C", 0.0009, 0.3345, 0.0119], ["Si", 0.1658, 0.666, 0.0552], ["Si", 0.3332, 0.9995, 0.055], ["Si", 0.1654, 0.1664, 0.0547], ["Si", 0.333, 0.5007, 0.055], ["Si", 0.5003, 0.834, 0.0544], ["Si", 0.4997, 0.3333, 0.0549], ["Si", 0.6666, 0.6667, 0.0542], ["Si", 0.8331, 0.9998, 0.0556], ["Si", 0.6671, 0.1661, 0.0553], ["Si", 0.8321, 0.4989, 0.0552], ["Si", 0.0004, 0.8337, 0.0542], ["Si", 0.0004, 0.3335, 0.0543], ["C", 0.1667, 0.5, 0.0687], ["C", 0.3333, 0.8333, 0.0687], ["C", 0.1667, 1.0, 0.0687], ["C", 0.3333, 0.3333, 0.0687], ["C", 0.5, 0.6667, 0.0687], ["C", 0.5, 0.1667, 0.0687], ["C", 0.6667, 0.5, 0.0687], ["C", 0.8333, 0.8333, 0.0687], ["C", 0.6667, 1.0, 0.0687], ["C", 0.8333, 0.3333, 0.0687], ["C", 0.0, 0.6667, 0.0687], ["C", 0.0, 0.1667, 0.0687], ["Si", 0.1667, 0.5, 0.11], ["Si", 0.3333, 0.8333, 0.11], ["Si", 0.1667, 1.0, 0.11], ["Si", 0.3333, 0.3333, 0.11], ["Si", 0.5, 0.6667, 0.11], ["Si", 0.5, 0.1667, 0.11], ["Si", 0.6667, 0.5, 0.11], ["Si", 0.8333, 0.8333, 0.11], ["Si", 0.6667, 1.0, 0.11], ["Si", 0.8333, 0.3333, 0.11], ["Si", 0.0, 0.6667, 0.11], ["Si", 0.0, 0.1667, 0.11], ["C", 0.1667, 0.6667, 0.1238], ["C", 0.3333, 0.0, 0.1238], ["C", 0.1667, 0.1667, 0.1238], ["C", 0.3333, 0.5, 0.1238], ["C", 0.5, 0.8333, 0.1238], ["C", 0.5, 0.3333, 0.1238], ["C", 0.6667, 0.6667, 0.1238], ["C", 0.8333, 0.0, 0.1238], ["C", 0.6667, 0.1667, 0.1238], ["C", 0.8333, 0.5, 0.1238], ["C", 0.0, 0.8333, 0.1238], ["C", 0.0, 0.3333, 0.1238], ["Si", 0.1667, 0.6667, 0.1651], ["Si", 0.3333, 0.0, 0.1651], ["Si", 0.1667, 0.1667, 0.1651], ["Si", 0.3333, 0.5, 0.1651], ["Si", 0.5, 0.8333, 0.1651], ["Si", 0.5, 0.3333, 0.1651], ["Si", 0.6667, 0.6667, 0.1651], ["Si", 0.8333, 0.0, 0.1651], ["Si", 0.6667, 0.1667, 0.1651], ["Si", 0.8333, 0.5, 0.1651], ["Si", 0.0, 0.8333, 0.1651], ["Si", 0.0, 0.3333, 0.1651], ["C", 1.0, 0.5, 0.1787], ["C", 0.1667, 0.8333, 0.1787], ["C", 0.0, 0.0, 0.1787], ["C", 0.1667, 0.3333, 0.1787], ["C", 0.3333, 0.6667, 0.1787], ["C", 0.3333, 0.1667, 0.1787], ["C", 0.5, 0.5, 0.1787], ["C", 0.6667, 0.8333, 0.1787], ["C", 0.5, 1.0, 0.1787], ["C", 0.6667, 0.3333, 0.1787], ["C", 0.8333, 0.6667, 0.1787], ["C", 0.8333, 0.1667, 0.1787], ["Si", 1.0, 0.5, 0.2201], ["Si", 0.1667, 0.8333, 0.2201], ["Si", 0.0, 0.0, 0.2201], ["Si", 0.1667, 0.3333, 0.2201], ["Si", 0.3333, 0.6667, 0.2201], ["Si", 0.3333, 0.1667, 0.2201], ["Si", 0.5, 0.5, 0.2201], ["Si", 0.6667, 0.8333, 0.2201], ["Si", 0.5, 1.0, 0.2201], ["Si", 0.6667, 0.3333, 0.2201], ["Si", 0.8333, 0.6667, 0.2201], ["Si", 0.8333, 0.1667, 0.2201], ["C", 0.1667, 0.6667, 0.2339], ["C", 0.3333, 0.0, 0.2339], ["C", 0.1667, 0.1667, 0.2339], ["C", 0.3333, 0.5, 0.2339], ["C", 0.5, 0.8333, 0.2339], ["C", 0.5, 0.3333, 0.2339], ["C", 0.6667, 0.6667, 0.2339], ["C", 0.8333, 0.0, 0.2339], ["C", 0.6667, 0.1667, 0.2339], ["C", 0.8333, 0.5, 0.2339], ["C", 0.0, 0.8333, 0.2339], ["C", 0.0, 0.3333, 0.2339], ["H", 0.1667, 0.6667, 0.2572], ["H", 0.3333, 0.0, 0.2572], ["H", 0.1667, 0.1667, 0.2572], ["H", 0.3333, 0.5, 0.2572], ["H", 0.5, 0.8333, 0.2572], ["H", 0.5, 0.3333, 0.2572], ["H", 0.6667, 0.6667, 0.2572], ["H", 0.8333, 0.0, 0.2572], ["H", 0.6667, 0.1667, 0.2572], ["H", 0.8333, 0.5, 0.2572], ["H", 0.0, 0.8333, 0.2572], ["H", 0.0, 0.3333, 0.2572], ["O", 0.0014, 0.7888, 0.7683], ["B", 0.178, 0.6194, 0.8975], ["Sc", 0.8897, 0.0456, 0.763], ["Sc", 0.1947, 0.8413, 0.7484], ["B", 0.9062, 0.5734, 0.9506], ["O", 0.0605, 0.0597, 0.7895], ["O", 0.2372, 0.0599, 0.7567], ["O", 0.6157, 0.8945, 0.8227], ["O", 0.0263, 0.2878, 0.8449], ["O", 0.3988, 0.3393, 0.707], ["O", 0.6742, 0.4377, 0.837], ["O", 0.5961, 0.6182, 0.8037], ["O", 0.1994, 0.684, 0.6761], ["B", 0.6592, 0.1632, 0.8749], ["B", 0.5786, 0.313, 0.8524], ["O", 0.0469, 0.5828, 0.8807], ["B", 0.5273, 0.3394, 0.7082], ["O", 0.2028, 0.6528, 0.7566], ["B", 0.778, 0.0491, 0.9016], ["B", 0.5129, 0.6927, 0.7056], ["O", 0.9583, 0.918, 0.8507], ["B", 0.9231, 0.268, 0.8253], ["O", 0.5112, 0.5484, 0.6346], ["O", 0.9792, 0.5142, 0.9645], ["O", 0.152, 0.1845, 0.6748], ["O", 0.4401, 0.0512, 0.6787], ["O", 0.2064, 0.7055, 0.9208], ["B", 0.6416, 0.7252, 0.7834], ["O", 0.6806, 0.0965, 0.6761], ["O", 0.6571, 0.4441, 0.7005], ["B", 0.2111, 0.5914, 0.7792], ["B", 0.9255, 0.5817, 0.8928], ["B", 0.8542, 0.7303, 0.7596], ["O", 0.8441, 0.6424, 0.9642], ["O", 0.3171, 0.6811, 0.6332], ["Sc", 0.8409, 0.5542, 0.7209], ["O", 0.5184, 0.0021, 0.6347], ["O", 0.4416, 0.2367, 0.8415], ["O", 0.6264, 0.271, 0.8757], ["B", 0.1995, 0.109, 0.7806], ["B", 0.0777, 0.6409, 0.6923], ["O", 0.9631, 0.0047, 0.9646], ["B", 0.8978, 0.8333, 0.6488], ["O", 0.1885, 0.8147, 0.964], ["O", 0.6481, 0.299, 0.9652], ["O", 0.8806, 0.6393, 0.8223], ["B", 0.4754, 0.7945, 0.8299], ["Sc", 0.4573, 0.121, 0.7654], ["B", 0.887, 0.9634, 0.8635], ["O", 0.9019, 0.9973, 0.7188], ["O", 0.8554, 0.1678, 0.6332], ["O", 0.8674, 0.8504, 0.6779], ["O", 0.6992, 0.8715, 0.9646], ["Sc", 0.7839, 0.4447, 0.7932], ["O", 0.8004, 0.0032, 0.8729], ["O", 0.2092, 0.528, 0.8023], ["O", 0.1747, 0.8023, 0.6342], ["B", 0.4453, 0.0698, 0.7081], ["Sc", 0.1445, 0.4993, 0.8467], ["O", 0.344, 0.3104, 0.9271], ["O", 0.7921, 0.8095, 0.7773], ["B", 0.8022, 0.5628, 0.8455], ["O", 0.2019, 0.3493, 0.9635], ["O", 0.321, 0.2088, 0.7967], ["O", 0.831, 0.5918, 0.874], ["O", 0.3919, 0.4192, 0.8259], ["B", 0.3332, 0.3842, 0.9514], ["O", 0.6885, 0.9975, 0.7565], ["B", 0.1097, 0.2767, 0.6879], ["B", 0.55, 0.0534, 0.6627], ["B", 0.5998, 0.8613, 0.7476], ["B", 0.3802, 0.2144, 0.9386], ["O", 0.85, 0.7033, 0.6356], ["O", 0.8256, 0.1234, 0.8145], ["O", 0.6913, 0.3293, 0.6361], ["O", 0.8289, 0.0079, 0.9228], ["O", 0.4331, 0.5698, 0.721], ["O", 0.2087, 0.3935, 0.7036], ["B", 0.3493, 0.4336, 0.7097], ["B", 0.5513, 0.168, 0.9522], ["O", 0.8405, 0.7524, 0.7264], ["Sc", 0.8582, 0.3436, 0.659], ["O", 0.9716, 0.249, 0.6851], ["O", 0.9516, 0.5096, 0.6892], ["O", 0.8301, 0.1363, 0.9655], ["O", 0.1847, 0.3201, 0.6332], ["B", 0.9433, 0.3426, 0.7518], ["O", 0.253, 0.5682, 0.8835], ["O", 0.9982, 0.264, 0.7557], ["O", 0.654, 0.813, 0.6343], ["O", 0.3633, 0.8207, 0.8321], ["O", 0.9657, 0.9662, 0.6343], ["O", 0.4387, 0.6529, 0.8354], ["O", 0.8852, 0.4204, 0.7503], ["O", 0.6434, 0.1009, 0.8478], ["B", 0.4763, 0.5633, 0.8214], ["O", 0.8955, 0.565, 0.9209], ["O", 0.7077, 0.127, 0.8993], ["O", 0.2949, 0.1694, 0.6357], ["O", 0.3677, 0.9259, 0.7856], ["O", 0.5468, 0.7472, 0.7679], ["O", 0.6168, 0.2675, 0.7854], ["O", 0.4775, 0.1779, 0.9279], ["B", 0.3845, 0.289, 0.8213], ["O", 0.5401, 0.6879, 0.6768], ["B", 0.8759, 0.8685, 0.7088], ["B", 0.6955, 0.0409, 0.8287], ["B", 0.3095, 0.8838, 0.8128], ["Sc", 0.0016, 0.8536, 0.8112], ["O", 0.1892, 0.8867, 0.8204], ["B", 0.2137, 0.2236, 0.6477], ["Sc", 0.8372, 0.0495, 0.6695], ["O", 0.3111, 0.675, 0.9643], ["O", 0.5755, 0.8267, 0.7184], ["O", 0.5124, 0.0358, 0.9642], ["O", 0.069, 0.7253, 0.7138], ["O", 0.5112, 0.2094, 0.7205], ["O", 0.4641, 0.4801, 0.9644], ["B", 0.5643, 0.6794, 0.6483], ["B", 0.2368, 0.7313, 0.9502], ["O", 0.914, 0.3844, 0.816], ["B", 0.8304, 0.0056, 0.955], ["B", 0.2253, 0.7181, 0.6473], ["O", 0.3908, 0.9642, 0.7282], ["O", 0.0046, 0.488, 0.633], ["O", 0.3232, 0.1588, 0.9658], ["O", 0.7706, 0.5781, 0.762]]}, "definitions": "The barrier for holes is the channel's valence edge less the insulator's, and that for electrons is the insulator's conduction edge less the channel's. By our own rule, the glass's valence edge passes over one filled level for every 20 anions, which in oxides usually puts it 0.2 to 0.7 eV under the highest, and with nitrogen can put it further. Its conduction edge passes over up to as many empty levels that are spread over fewer than ten atoms.", "run_times": ["r²SCAN and HSE06 on the channel's crystal (8 atoms): 8 s on 16 vCPUs (Intel Xeon).", "melt, quench and vibrations of the glass with PET-MAD, 6 runs (125 atoms): 2,431 to 2,560 s each on 4 vCPUs (AMD EPYC).", "r²SCAN relaxation of the glass in the DFT code, 6 runs (125 atoms): 290 to 943 s each on 16 vCPUs (AMD EPYC).", "levels of the glass in the DFT code, once with HSE06 and twice with dielectric-dependent PBE0, 6 runs (125 atoms): 259 to 428 s each on 16 vCPUs (AMD EPYC, Intel Xeon).", "melt and quench of the insulator on the channel with PET-MAD, 10 runs (295 atoms): 760 to 7,579 s each on 16 vCPUs (AMD EPYC, Intel Xeon).", "r²SCAN relaxation of the stack in the DFT code, 10 runs (391 atoms): 190 to 588 s each on 16 vCPUs (AMD EPYC, Intel Xeon)."]}